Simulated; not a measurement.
{"material": "amorphous Sc₀.₉Hf₀.₁O₁.₅₅ on GaN", "family": "amorphous insulators on GaN and silicon carbide", "design": {"channel": "GaN", "host": "Sc", "guest": "Hf", "share": 0.1, "nitrogen": 0}, "what": "one cell of amorphous Sc₀.₉Hf₀.₁O₁.₅₅", "formula": "Hf4Sc36O62", "method": "Quenched from the melt with the learned potential PET-MAD, which also gave the vibrations, and relaxed with its cell in r²SCAN (our DFT code). The gap with vibrations is from one snapshot, so its difference from the gap at rest is noisy. A gap is at Γ. It passes over one filled level for every 20 anions, and up to as many empty ones that are spread over fewer than ten atoms. Our DFT code is version 0.2.0, and VASP is version 6.6.1, in our patched build r10. PET-MAD gives forces in two ways, as the gradient of its energy and by a quicker direct prediction, which needn't agree with it. This cell was quenched with the gradient, and the glasses in the method's own check against measurements with the direct forces. The optical permittivity is from r²SCAN in VASP.", "check_against_measurements": {"summary": "Barriers for holes were compared with 18 photoemission values from three groups, mostly of simple oxides on GaN. A change of insulator within one group's values was 0.63 eV off, against 1.03 eV for predicting no change, but among the metal oxides alone it was hardly better than predicting no change. Barriers for electrons failed the same check (1.6 eV off, no better than no change), and oxynitrides, the interface's own dipole and the other properties are unchecked.", "properties": {"barrier for holes": {"bar": "missed, with an error in a change of 0.63 eV, where 0.5 was allowed and predicting no change gives 1.03", "least_change_taken_as_resolved": "0.65 eV"}}, "failed": {"barrier for electrons": "an error in a change of 1.63 eV, against a bar of 0.50 and 1.60 for predicting no change"}}, "known_limit": "Against 12 measured cases on GaN and SiC, ten of this method's conduction edges were within about 0.8 eV, as often high as low. MgO's was about 3 eV too low, and that of an oxide of Al and Ti 1.5 eV too high. So a change in the barrier for electrons between insulators was no better than predicting none.", "caveats": ["By our own rule, a cell is partly crystallised if its cations' strongest Bragg peak is over half a perfect crystal's. Glassy ones have 0.15 to 0.4 of it, and some lie between.", "The hybrid's gaps of these glasses can miss those of real films by about 2 eV either way. Silica's is 9.9 eV against a measured 8.9 (Afanas'ev and Stesmans, 2000), and MgO's barriers on GaN are 2.3 eV for holes and 0.1 for electrons, against a measured 1.2 and 2.8 (Supardan and colleagues, 2019)."], "quench_ps": 13.8, "partly_crystallised": false, "density_g_cm3": 4.433, "optical_permittivity_zz": 4.282, "gap_ev": {"r2scan": 4.159, "hse06": 5.326, "dielectric_dependent_pbe0": 5.922, "dielectric_dependent_pbe0_with_vibrations": 5.534}, "cations": {"Hf": {"anions_around": 6.0, "median_bond_angstrom": 2.075}, "Sc": {"anions_around": 6.028, "median_bond_angstrom": 2.117}}, "largest_force_left_ev_angstrom": 0.019, "structure_from_learned_potential": {"lattice_angstrom": [[10.772, 0.0, 0.0], [0.0, 10.772, 0.0], [0.0, 0.0, 10.772]], "sites_fractional": [["Hf", 0.142, 0.5613, 0.9214], ["Sc", 0.308, 0.2918, 0.0043], ["O", 0.8845, 0.8529, 0.4359], ["Sc", 0.6199, 0.5604, 0.0103], ["Sc", 0.848, 0.0028, 0.5581], ["O", 0.4885, 0.6258, 0.4104], ["O", 0.0241, 0.716, 0.6178], ["Sc", 0.3405, 0.4907, 0.4692], ["O", 0.7606, 0.6236, 0.1535], ["O", 0.6666, 0.3705, 0.621], ["Hf", 0.8918, 0.6997, 0.0374], ["O", 0.5586, 0.2162, 0.8937], ["O", 0.2509, 0.1291, 0.3987], ["Sc", 0.7576, 0.494, 0.7422], ["Sc", 0.374, 0.0754, 0.5626], ["Sc", 0.9952, 0.8521, 0.7832], ["Sc", 0.3799, 0.8367, 0.805], ["Sc", 0.2902, 0.9565, 0.3206], ["O", 0.4907, 0.3615, 0.4109], ["O", 0.8962, 0.1598, 0.9636], ["Sc", 0.6885, 0.7985, 0.8193], ["O", 0.3776, 0.023, 0.7674], ["O", 0.0023, 0.5206, 0.3214], ["O", 0.1949, 0.3767, 0.5344], ["O", 0.2267, 0.4558, 0.0511], ["Sc", 0.1099, 0.4029, 0.1935], ["O", 0.4449, 0.4745, 0.6235], ["O", 0.9704, 0.0977, 0.4205], ["Hf", 0.826, 0.4738, 0.2636], ["O", 0.1117, 0.4919, 0.7574], ["Sc", 0.1023, 0.2007, 0.5073], ["Sc", 0.4249, 0.5728, 0.7863], ["O", 0.7489, 0.1025, 0.6918], ["Sc", 0.1909, 0.3205, 0.7303], ["Sc", 0.1129, 0.6774, 0.3064], ["O", 0.2942, 0.6532, 0.8952], ["O", 0.4205, 0.2092, 0.1365], ["O", 0.1961, 0.6157, 0.4726], ["O", 0.9346, 0.3168, 0.1998], ["Sc", 0.6338, 0.7166, 0.2832], ["Sc", 0.6196, 0.2298, 0.4888], ["O", 0.1692, 0.2105, 0.8921], ["O", 0.0524, 0.7232, 0.9314], ["O", 0.3698, 0.708, 0.6603], ["Sc", 0.0627, 0.1051, 0.0635], ["O", 0.7469, 0.3427, 0.3676], ["O", 0.7259, 0.4, 0.0918], ["O", 0.1454, 0.8448, 0.3918], ["O", 0.5316, 0.7178, 0.8954], ["O", 0.0094, 0.2794, 0.6495], ["Sc", 0.1796, 0.8387, 0.0496], ["O", 0.3569, 0.8988, 0.5011], ["Sc", 0.5833, 0.2677, 0.0698], ["Sc", 0.8795, 0.3467, 0.0066], ["O", 0.6803, 0.875, 0.1669], ["O", 0.4426, 0.9198, 0.2262], ["Sc", 0.5736, 0.0603, 0.7799], ["O", 0.1576, 0.9726, 0.1821], ["O", 0.1715, 0.2393, 0.141], ["Sc", 0.9965, 0.9311, 0.3042], ["O", 0.7774, 0.6284, 0.8936], ["O", 0.8473, 0.8568, 0.9418], ["O", 0.6622, 0.6513, 0.6256], ["O", 0.7296, 0.0888, 0.425], ["O", 0.2829, 0.4348, 0.2875], ["O", 0.2297, 0.6844, 0.1669], ["O", 0.0892, 0.9678, 0.9399], ["Sc", 0.3716, 0.2497, 0.3081], ["Sc", 0.5178, 0.333, 0.7449], ["Sc", 0.3664, 0.5518, 0.1572], ["Sc", 0.611, 0.502, 0.4953], ["O", 0.7479, 0.6017, 0.3913], ["O", 0.5889, 0.4814, 0.8374], ["O", 0.4786, 0.4357, 0.0627], ["O", 0.6236, 0.8464, 0.4173], ["O", 0.5099, 0.1787, 0.6363], ["O", 0.2221, 0.1517, 0.6415], ["O", 0.9938, 0.0251, 0.7017], ["O", 0.8226, 0.84, 0.6823], ["O", 0.5587, 0.8819, 0.7009], ["Sc", 0.6004, 0.9969, 0.3041], ["Sc", 0.507, 0.8499, 0.0615], ["Hf", 0.8363, 0.7084, 0.5468], ["Sc", 0.5118, 0.7767, 0.5477], ["O", 0.9856, 0.5107, 0.0446], ["O", 0.8461, 0.3622, 0.831], ["O", 0.344, 0.382, 0.8272], ["O", 0.1891, 0.8623, 0.7384], ["O", 0.8775, 0.5302, 0.5969], ["O", 0.4852, 0.1166, 0.3985], ["Sc", 0.8352, 0.1776, 0.2935], ["Sc", 0.8951, 0.1877, 0.7679], ["O", 0.3426, 0.887, 0.9839], ["O", 0.5153, 0.6707, 0.1396], ["Sc", 0.1899, 0.0439, 0.7949], ["Sc", 0.2069, 0.7806, 0.5687], ["Sc", 0.7711, 0.0016, 0.0514], ["Sc", 0.0591, 0.5168, 0.5786], ["O", 0.9893, 0.7718, 0.1858], ["O", 0.6222, 0.9545, 0.9333], ["O", 0.6839, 0.1345, 0.17], ["O", 0.9149, 0.042, 0.1776]]}, "structure_after_r2scan": {"lattice_angstrom": [[10.853, -0.231, -0.073], [-0.231, 10.949, 0.114], [-0.073, 0.114, 10.485]], "sites_fractional": [["Hf", 0.1281, 0.5636, 0.9119], ["Sc", 0.3077, 0.304, 0.0169], ["O", 0.8754, 0.848, 0.4253], ["Sc", 0.6179, 0.5611, 0.0139], ["Sc", 0.8352, 1.0, 0.5505], ["O", 0.4884, 0.6314, 0.4143], ["O", 0.022, 0.7468, 0.6276], ["Sc", 0.3358, 0.4935, 0.4659], ["O", 0.7592, 0.6278, 0.1522], ["O", 0.6668, 0.3763, 0.6179], ["Hf", 0.8925, 0.6998, 0.0308], ["O", 0.5766, 0.2159, 0.8942], ["O", 0.2441, 0.1132, 0.4159], ["Sc", 0.7585, 0.4984, 0.7426], ["Sc", 0.3751, 0.072, 0.5685], ["Sc", 0.0039, 0.8703, 0.7731], ["Sc", 0.3921, 0.8345, 0.7993], ["Sc", 0.2895, 0.9547, 0.3244], ["O", 0.4852, 0.3643, 0.4083], ["O", 0.9049, 0.167, 0.9583], ["Sc", 0.6897, 0.7969, 0.8156], ["O", 0.402, 0.0192, 0.7673], ["O", 0.0001, 0.5119, 0.3324], ["O", 0.2089, 0.358, 0.5257], ["O", 0.2007, 0.4491, 0.0443], ["Sc", 0.1092, 0.3979, 0.2049], ["O", 0.4446, 0.4755, 0.6256], ["O", 0.9627, 0.0895, 0.4144], ["Hf", 0.8231, 0.4743, 0.2636], ["O", 0.1303, 0.4884, 0.7453], ["Sc", 0.0958, 0.1584, 0.532], ["Sc", 0.4225, 0.5646, 0.7939], ["O", 0.7542, 0.1034, 0.6915], ["Sc", 0.2055, 0.3162, 0.7291], ["Sc", 0.1108, 0.6751, 0.3104], ["O", 0.2985, 0.631, 0.923], ["O", 0.4181, 0.2135, 0.142], ["O", 0.1861, 0.6061, 0.4825], ["O", 0.9315, 0.3184, 0.1957], ["Sc", 0.6386, 0.7196, 0.2851], ["Sc", 0.6145, 0.2374, 0.4777], ["O", 0.1799, 0.2047, 0.9087], ["O", 0.0538, 0.7285, 0.9221], ["O", 0.3647, 0.7019, 0.6677], ["Sc", 0.0668, 0.11, 0.0634], ["O", 0.7461, 0.337, 0.3603], ["O", 0.7214, 0.4044, 0.0902], ["O", 0.1434, 0.8391, 0.3947], ["O", 0.5279, 0.715, 0.8931], ["O", 0.0155, 0.2888, 0.6363], ["Sc", 0.1706, 0.8408, 0.053], ["O", 0.3599, 0.8949, 0.505], ["Sc", 0.5818, 0.2671, 0.0738], ["Sc", 0.8731, 0.3479, 0.0043], ["O", 0.6723, 0.879, 0.1686], ["O", 0.4358, 0.9215, 0.2212], ["Sc", 0.5872, 0.0633, 0.778], ["O", 0.1567, 0.9765, 0.1821], ["O", 0.1769, 0.2392, 0.1705], ["Sc", 0.9961, 0.928, 0.3018], ["O", 0.7735, 0.6317, 0.89], ["O", 0.8445, 0.8583, 0.944], ["O", 0.6696, 0.6516, 0.6293], ["O", 0.721, 0.0933, 0.4232], ["O", 0.2828, 0.4495, 0.2793], ["O", 0.2281, 0.6942, 0.1716], ["O", 0.0864, 0.9717, 0.9374], ["Sc", 0.3541, 0.2505, 0.3141], ["Sc", 0.5224, 0.3318, 0.7449], ["Sc", 0.3526, 0.5656, 0.1293], ["Sc", 0.6014, 0.5081, 0.4989], ["O", 0.7475, 0.5964, 0.393], ["O", 0.5898, 0.4813, 0.8389], ["O", 0.467, 0.4395, 0.058], ["O", 0.6211, 0.8509, 0.4159], ["O", 0.5151, 0.1811, 0.6333], ["O", 0.2332, 0.1455, 0.6662], ["O", 0.992, 0.0412, 0.6704], ["O", 0.8223, 0.8472, 0.6806], ["O", 0.5643, 0.8798, 0.6954], ["Sc", 0.5929, 0.0001, 0.3022], ["Sc", 0.5024, 0.8491, 0.0624], ["Hf", 0.8439, 0.7109, 0.5523], ["Sc", 0.5076, 0.7768, 0.5439], ["O", 0.9729, 0.5184, 0.0368], ["O", 0.8535, 0.3656, 0.8216], ["O", 0.3541, 0.3708, 0.8305], ["O", 0.2001, 0.8778, 0.7368], ["O", 0.8917, 0.5392, 0.6062], ["O", 0.4761, 0.1187, 0.3916], ["Sc", 0.836, 0.1745, 0.2895], ["Sc", 0.8993, 0.194, 0.762], ["O", 0.3334, 0.8914, 0.9735], ["O", 0.5137, 0.6722, 0.141], ["Sc", 0.2322, 0.0399, 0.8304], ["Sc", 0.2029, 0.7746, 0.5764], ["Sc", 0.7695, 0.9988, 0.0488], ["Sc", 0.0536, 0.4734, 0.5615], ["O", 0.9937, 0.7709, 0.183], ["O", 0.6198, 0.9498, 0.9316], ["O", 0.6851, 0.1333, 0.1628], ["O", 0.9144, 0.0406, 0.1732]]}, "run_times": ["r²SCAN and HSE06 on the channel's crystal in our DFT code (4 atoms): 11 s on 16 vCPUs (Intel Xeon).", "melt and quench of the insulator on the channel with PET-MAD, 10 runs (284 atoms): 845 to 1,725 s each on 16 vCPUs (AMD EPYC, Intel Xeon).", "r²SCAN relaxation of the stack in our DFT code, 10 runs (374 atoms): 488 to 938 s each on 16 vCPUs (Intel Xeon).", "melt, quench and vibrations of the glass with PET-MAD, on its energy's gradient, 6 runs (102 atoms): 3,216 to 3,422 s each on 4 vCPUs (AMD EPYC).", "r²SCAN relaxation of the glass in our DFT code, 6 runs (102 atoms): 99 to 364 s each on 16 vCPUs (AMD EPYC, Intel Xeon).", "levels of the glass in our DFT code, once with HSE06 and twice with dielectric-dependent PBE0, 6 runs (102 atoms): 212 to 529 s each on 16 vCPUs (AMD EPYC, Intel Xeon)."]}